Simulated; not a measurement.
{"formula": "CsPbDyI6", "space_group": "P312", "property": "band gap", "method": {"name": "HSE06, without phonons or spin–orbit coupling, but for the values that name the coupling", "program": "Our DFT code (and our DFT code for the ground state's spin–orbit coupling)", "known_error": "In our tests on ten halides of Tl or Pb, HSE06 without spin–orbit coupling missed the measured gap by 0.3 eV on average, either way."}, "notes": ["HSE06's band edges were sought on its k-mesh, at points where the ground state's bands lie at or near their edges, and where its own levels pointed to a narrower gap. So a place that symmetry doesn't fix is usually taken from those bands, and is only rough.", "Real 4f levels can lie within the gap, and absorb light below it.", "In our tests on five halides of Tl or Pb, HSE06's gap with the coupling was 0.4 to 1.0 eV narrower than the measured one.", "Coordinates of k are in the reciprocal axes of the conventional cell.", "The remaining notes are on the crystal's structure and ground state.", "Dy is calculated as trivalent, with its 4f electrons held in the core, so their moment and levels are left out. Its PAW file is pslibrary's, regenerated with an added f projector that was set by agreement with VASP."], "structure": {"cell": {"a": 8.137, "c": 7.827}, "sites": [["Cs", "1a", 0, 0, 0], ["Pb", "1d", "1/3", "2/3", 0.5], ["Dy", "1f", "2/3", "1/3", 0.5], ["I", "6l", 0.3903, 0.0175, 0.7317]], "relaxed_in": "r²SCAN+rVV10", "starting_structure": "a calculated one from the Alexandria database"}, "values": {"band_gap_eV": 4.0, "gap_type": "direct", "valence_top_at": "near k = (0.33, 0.33, 0.31)", "conduction_bottom_at": "near k = (0.33, 0.33, 0.31)", "least_direct_gap_eV": 4.0, "band_gap_with_spin_orbit_eV": 3.16, "least_direct_gap_with_spin_orbit_eV": 3.16}, "ground_state": {"method": "r²SCAN+rVV10", "program": "Our DFT code, and our DFT code for spin–orbit coupling", "energy_above_hull_meV_per_atom": 46, "band_gap_eV": 3.55, "band_gap_with_spin_orbit_eV": 2.7, "magnetic_order_without_4f_moments": "none"}, "notes_on_the_results": {"notes": ["The gap with spin–orbit coupling is HSE06's, less the 0.84 eV that the coupling takes from the gap in r²SCAN+rVV10 on this structure. That is only an estimate. The least direct gap with it is estimated in the same way. HSE06 itself wasn't run with the coupling, which the build that ran it can't add with 4f electrons in the core.", "The remaining notes are on the crystal's structure and ground state.", "The earlier builds can't add it with PAW files that hold 4f electrons in the core. The two runs' gaps are 2.70 eV with the coupling and 3.54 eV without it, and the gap that is given adds that change to the ground state's own."]}, "run_times": {"this_property": ["Our DFT code, HSE06 single point with band energies (9 atoms, 12 k-points, bands at 5 k-points): 2.0 min on 16 vCPUs (Intel Xeon)."]}}